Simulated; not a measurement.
{"formula": "Am4Pd3Cu", "space_group": "Pmm2", "property": "Bader charges", "method": {"name": "r²SCAN, with Bader's analysis of the density", "program": "our DFT code", "known_error": "In our tests on over 100 crystals, our DFT code's and VASP's mean charges of an element differed by 0.01 e in the median, and by about 0.3 e at most, in perchlorates, where our DFT code's match a calculation with all the electrons."}, "notes": ["Sites are numbered by element in the order of the structure's list, and are given only where an element's atoms differ by 0.05 e or more.", "A Bader charge is not an oxidation state: in a salt it's usually smaller, and in an alloy it also counts how the atoms share the space.", "Our own script averages the atoms' charges, and gives any maximum of the density on a bond between two like atoms of a non-metal or metalloid to those atoms.", "Electrons between the atoms, as in an electride, count as an atom's unless the density has a maximum there.", "The values leave out spin–orbit coupling.", "The remaining notes are on the crystal's structure and ground state.", "One compound that might be among its lowest competing phases, Am₁₀Pd₂₁ (structure by analogy, space group C2/m, with 62 atoms in its primitive cell), went uncalculated, so the energy above the hull may be too low.", "Nearly all the compounds of Am from which the hull is built are copies of like elements' compounds, so a missing competing phase is likelier than usual.", "A partly filled 5f shell has several states in r²SCAN, and a calculation can end in one that is up to 0.1 eV per atom above the lowest, with another gap and another ranking of the magnetic orders. In our tests, r²SCAN's volumes for metals with moments on americium ran from 4 to 15% too large. In our tests against measurement, r²SCAN bound trivalent americium too weakly, by about 0.8 eV for each Am atom, and tetravalent by 0.4. So it can make americium divalent where it really isn't.", "The ground state's moments on americium are the spins alone, without the orbital moments that spin–orbit coupling brings. In trivalent americium, the usual kind, the orbital moment cancels the spin, so americium may really have no moment.", "DFT can miss strong correlation in the 5f bands of americium, so the real states at the Fermi level may be quite different.", "r²SCAN can give a metal moments that are too large, or that the real one lacks, and can choose the wrong order."], "caution": "The crystal's structure or ground state is in some doubt; see the notes after the results.", "values": {"mean_charges_e": {"Am": 1.03, "Pd": -1.13, "Cu": -0.75}, "charges_of_unlike_sites_e": {"Am1": 0.99, "Am2": 1.04, "Am3": 1.07, "Am4": 1.04, "Pd1": -1.1, "Pd2": -1.1, "Pd3": -1.19}, "mean_basin_volumes_Å3": {"Am": 24.1, "Pd": 24.4, "Cu": 20.4}}, "structure": {"cell": {"a": 4.036, "b": 4.298, "c": 10.958}, "sites": [["Am", "1a", 0, 0, 0], ["Am", "1b", 0, 0.5, 0.285], ["Am", "1c", 0.5, 0, 0.4998], ["Am", "1d", 0.5, 0.5, 0.7865], ["Pd", "1a", 0, 0, 0.724], ["Pd", "1b", 0, 0.5, 0.5616], ["Pd", "1c", 0.5, 0, 0.2115], ["Cu", "1d", 0.5, 0.5, 0.0747]], "relaxed_in": "r²SCAN", "starting_structure": "a guess, made by putting other elements into another crystal's structure, with its cell estimated from like compounds, by learned potentials and a fit to DFT's volumes"}, "ground_state": {"method": "r²SCAN", "program": "our DFT code", "energy_above_hull_meV_per_atom": 10, "magnetic_order": "ferromagnetic", "kind_of_order_is_decided_in_this_method": false}, "notes_on_the_results": {"notes": ["The remaining notes are on the crystal's structure and ground state.", "The magnetic order is undecided, since the lowest states are too close to rank with confidence.", "Spin–orbit coupling takes the ground state's density of states at the Fermi level from 0.58 to 1.09 per eV per atom. So large a change may come from a sharp peak, and is then unreliable."]}, "run_times": {"this_property": ["Our DFT code, r²SCAN single point with Bader charges (8 atoms, 480 k-points, spin-polarised): 3.1 min on 16 vCPUs (Intel Xeon)."]}}